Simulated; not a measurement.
{"property": "core-level binding energies and their shifts (XPS)", "surface": "amorphous SiO₂ with 4.1 OH per nm²", "species": "H2O (water), adsorbed whole. No atom of it is within bonding distance of the surface. It donates 1 hydrogen bond and accepts 1 hydrogen bond.", "structure_from": "r²SCAN+rVV10 in our DFT code relaxed it, after a search with a learned potential. It's the lowest structure found in which the adsorbate stays whole, and its reactions, which may lead lower, weren't searched for. In that functional it lies at -0.78 eV from the clean slab and the free adsorbate.", "series": ["Core levels after adsorption of the hydrides of C, N, O and F on amorphous SiO₂ with 4.1 OH per nm², changing the element", "Core levels after adsorption of the hydrides of group 16 on amorphous SiO₂ with 4.1 OH per nm², changing the element", "Core levels after adsorption of water and the alcohols, ROH, on amorphous SiO₂ with 4.1 OH per nm², changing the group R", "Core levels after adsorption of OHx on amorphous SiO₂ with 4.1 OH per nm², changing the number of H", "Core levels after adsorption of oxidants on amorphous SiO₂ with 4.1 OH per nm², changing the oxidant", "Core levels after adsorption of H2O on hydroxylated amorphous oxides, changing the oxide", "Core levels after adsorption of H2O on hydroxylated SiO₂, changing its form and face", "Core levels after adsorption of H2O on the metals, nitrides and oxides that meet in selective deposition, changing the surface", "Core levels after adsorption of H2O on amorphous SiO₂, changing how the surface is ended"], "slab": "The slab was cut from a glass that the learned potential PET-MAD-S 1.6 quenched from the melt, and that r²SCAN+rVV10 relaxed to zero stress. Its lower part is held, and the cut bonds there are capped with H or OH. That potential chose which silanols to condense, and annealed the top, and r²SCAN+rVV10 then chose among several forms. Here its cell has 61 O, 29 Si and 14 H in all, on 1.45 nm², which makes 0.69 of the added species per nm². This is one patch of 1.5 nm² of one glass, whose sites differ from each other and from other patches'. It has strained small rings, and hollows about 5 Å deep. The clean face is metastable, as a rearranged form of a slab of 101 atoms lies about 1.6 eV lower in r²SCAN+rVV10.", "definition": "A binding energy is the energy that takes one electron out of that atom's core shell, with the other electrons relaxed and the nuclei held, as in the main line of an X-ray photoelectron spectrum (XPS). It counts from the clean face's vacuum level, with the substrate's own lines held where they are on the clean face, as spectra are aligned in practice. A measured spectrum counts from the sample's Fermi level, and so lies several eV lower, so it's the distances between the lines here, the substrate's included, that compare with one. A shift is this line less the other, so that a positive one is a higher binding energy. Its initial-state part is the change in the depth of the shell's Kohn–Sham level without a hole, and its final-state part is the rest, which is negative where the hole is better screened. Satellites, multiplets and vibrations are left out.", "method": "Plane-wave PAW DFT in VASP 6.6.1, in r²SCAN, HSE06 and PBEsol, all on that one structure, with a cutoff of 450 eV, real-space projectors, Gaussian smearing of 0.05 eV, the Γ point, and the Coulomb kernel cut off across the vacuum. The PAW files are O, Si_GW and H. Each energy is the difference of two self-consistent total energies, with and without the hole (ΔSCF). The hole is spherical and has no spin, and the rest of the core is frozen. The runs have no spin. The electron leaves the slab. Our own classical correction turns the thin slab, with a hole in every cell, into a thick solid with one hole. It treats the hole as a charge in a layered dielectric (after Komsa and Pasquarello, Phys. Rev. Lett. 110, 095505, 2013), whose permittivity is the slab's own answer to a field in r²SCAN. With a hole the bands' fillings are held, with few or no empty bands, so VASP's warnings of too few bands and of their order are expected. The energy is minimised until a step gains under 3 meV, or for at most 16 steps (twice, if those still gain over 30), in PBEsol from the ground state's orbitals, and then in each other functional from the last one's. That aims at the state which grows out of the ground state, though where the hole pulls an empty level down, electrons can drift into it. Charges are Bader's, from critic2, and count the hole's own. They're only a rough guide to a shift, since a hole makes its atom's basin swell, and the border between two atoms of one element moves easily. So a species' gain of Bader electrons overstates what the hole draws from the slab, most of all where its atom is bonded to the surface. A bond here is a distance within about 0.4 Å of the sum of two covalent radii.", "scale": "The calculation gives only differences, so each functional is made to match one measured line of each element, which no shift depends on: O 1s at 539.9 eV in H2O gas (as given by Ozaki et al., 2016); Si 2p3/2 at 107.1 eV in SiH4 gas (our estimate from the 107.3 eV that Ozaki et al., 2016 give for Si 2p, which we take for the doublet's centre).", "known_errors": "Our lab check was on OH, water and small molecules on oxides, half of them on TiO₂. r²SCAN missed 14 measured shifts between two lines of one element in one sample by 0.30 eV on average, or 11% of their mean size (HSE06 by 0.31 eV and PBEsol by 0.29 eV), and by 1.1 at most, and had the right sign in 14 of the 14 of 0.2 eV or more. It missed 4 distances between lines of unlike elements by 0.34 eV on average, or 0.16% (HSE06 by 0.26 eV and PBEsol by 0.53 eV), and by 0.5 at most. That met our own marks. It had no case like this one, with such a species on this sort of substrate, so these values' errors may be larger. On the molecules by which we chose the PAW files, r²SCAN's shifts differed on average from those of all-electron PySCF, whose whole core relaxes, by 0.03 eV for O (2%; 8 molecules; 0.05 eV in the final-state part alone) and 0.18 eV for Si (7%; 6 molecules; 0.11 eV in the final-state part alone). In tests on a few insulators and semiconductors, a line moved by 0.03 eV on average and 0.16 at most with the holes twice as far apart, at the same coverage (21 holes, in PBEsol); by 0.03 eV on average and 0.10 at most with a thicker slab (9 holes, in PBEsol); by 0.01 eV on average and 0.08 at most with a finer k-mesh (15 holes, in PBEsol); by 0.03 eV on average and 0.13 at most with a cutoff of 600 eV and exact projectors (9 holes, in r²SCAN). Between our thin slabs of one compound, the distance of the substrate's own lines from each other varies by up to about 0.4 eV (0.7 in SrTiO₃). No shift of a surface species from a free molecule was checked against measurements, and such a one also has the error of the face's vacuum level. The lines are for this coverage, and include the field of the species in the other cells. In three PBEsol tests outside metals, a quarter of the coverage moved a line by 0.14 to 0.37 eV, or 14 to 27% of the species' change to the vacuum level. A line also depends on its structure: bonds 0.02 Å shorter moved one molecule's Hf 4f by 0.22 eV.", "substrate": {"about": "Its own lines are of a hole on one atom near the clean slab's middle, which is only 5 Å under its outermost atoms, moved by their initial-state shifts to the mean of that element's atoms there.", "binding_energy_eV": {"Si 2p3/2": {"r²SCAN": 108.86, "HSE06": 108.91, "PBEsol": 108.59}, "O 1s": {"r²SCAN": 538.2, "HSE06": 538.17, "PBEsol": 538.16}}, "standard_deviation_of_those_atoms'_levels_in_r²SCAN_eV": {"Si": 0.18, "O": 0.16}, "electronic_permittivity_in_the_slab's_middle_in_r²SCAN": 2.3, "change_of_the_vacuum_level_from_the_clean_face's_in_r²SCAN_eV": 0.26}, "lines": [{"line": "O 1s", "atom": "O1", "which_is": "O in H2O (which has no bond to the surface), bonded to 2 H", "atoms_like_it_with_itself": 1, "bond_lengths_ang": {"H": [0.96, 0.97]}, "hydrogen_bonds": ["accepted from O, 1.63 Å from the H", "donated to O, 1.89 Å from the H"], "height_over_the_clean_face's_outermost_heavy_atom_ang": -0.6, "binding_energy_eV": {"r²SCAN": 539.18, "HSE06": 539.17, "PBEsol": 539.09}, "shifts": [{"from": "the substrate's own line", "eV": {"r²SCAN": 0.97, "HSE06": 1.0, "PBEsol": 0.93}, "initial-state_part_in_r²SCAN_eV": -0.1, "final-state_part_in_r²SCAN_eV": 1.07}, {"from": "free H2O's O bonded to 2 H", "eV": {"r²SCAN": -0.72, "HSE06": -0.73, "PBEsol": -0.81}, "initial-state_part_in_r²SCAN_eV": 0.75, "final-state_part_in_r²SCAN_eV": -1.47}], "in_r²SCAN": {"bader_charge_without_and_with_the_hole_e": [-1.29, null], "species'_gain_of_bader_electrons_with_the_hole": 0.13, "correction_for_the_hole's_images_already_included_eV": 2.26}}], "agreement_of_the_functionals": {"shifts_whose_sign_they_agree_on": 2, "shifts_whose_sign_they_disagree_on": 0, "their_mean_span": "0.08 eV, or 9% of the shifts' mean size"}, "clean_face's_top_atoms'_binding_energies_in_r²SCAN_eV": ["O bonded to H and Si, 0.0 Å deep: 537.80", "O bonded to H and Si, 0.4 Å deep: 538.92", "O bonded to 2 Si, 2.8 Å deep: 538.15"], "structure": {"about": "In Å, with z along the outward normal. The atoms with lines are numbered, and the rest of the species and the slab's nearest atoms follow.", "cell_ang": [[12.048, 0.0, 0.0], [-0.184, 12.041, 0.0], [0.0, 0.0, 21.0]], "atoms": ["O1 0.00 0.00 0.00", "H 0.57 0.00 -0.77", "H -0.44 -0.87 0.02", "H -1.06 1.22 0.15", "O -1.55 -2.39 0.13", "O 0.87 1.20 -2.91", "H -1.63 -2.91 0.93", "O -1.74 1.95 0.22", "O -2.12 -1.53 -2.19", "Si -2.55 -2.67 -1.13", "O 1.13 -1.44 -3.35", "Si 0.49 -0.04 -3.92", "Si 0.37 2.76 -2.83"]}, "run_times": ["the ground state of a slab in VASP, in PBEsol and then r²SCAN and then HSE06, with its answer to a field (104 atoms): 702 s on 16 vCPUs (AMD EPYC).", "a core hole of a slab in VASP, in PBEsol and then r²SCAN and then HSE06 (104 atoms): 354 s on 16 vCPUs (AMD EPYC)."]}